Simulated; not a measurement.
{"formula": "V2Pd6Zn", "space_group": "Fmmm", "property": "altermagnetism and spin splitting", "method": {"name": "r²SCAN", "program": "dft", "known_error": "Its classing of a given order agreed with a second analysis for all 137 antiferromagnets in our tests, so it is as sure as the calculated order and structure."}, "caution": "The crystal's structure or ground state is in some doubt; see the notes after the results.", "structure": {"cell": {"a": 4.469, "b": 8.783, "c": 13.409}, "sites": [["V", "8i", 0, 0, 0.3368], ["Pd", "8h", 0, 0.3427, 0], ["Pd", "16m", 0, 0.1556, 0.169], ["Zn", "4a", 0, 0, 0]], "relaxed_in": "r²SCAN", "starting_structure": "a calculated one from the Alexandria database"}, "values": {"is_altermagnet": false, "largest_spin_moment_within_a_sphere_μB": 1.47}, "ground_state": {"method": "r²SCAN", "program": "dft", "energy_above_hull_meV_per_atom": 99, "magnetic_order": "antiferromagnetic"}, "notes_on_the_results": {"notes": ["In the calculated order, spins are opposed in all of the V–V pairs at 3.23 Å and in all at 4.38 Å. The real crystal's pattern can be another.", "It isn't an altermagnet, since a translation takes one spin's atoms to the other's, which makes the two spins' bands the same at every k-point. None of the orders that were searched is one.", "The remaining notes are on the crystal's structure and ground state.", "Only some starts reach its moments, and DFT often gives such a metal moments that the real one lacks, so this one's may not be real."]}}